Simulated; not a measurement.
{"formula": "Hf3Zr2Sb2", "space_group": "C2/m", "property": "optical response and colour of a metal", "method": {"name": "r²SCAN", "program": "dft", "known_error": "In our tests on 21 metals, its reflectance near 633 nm missed the measured one by 4 percentage points in the median, but by 19 to 28 in copper, TiN and AuAl₂, and in an earlier test by 38 in VN."}, "notes": ["The spectrum is that of independent particles, without local fields or spin–orbit coupling. The free electrons' damping isn't calculated, but taken as 0.1 eV. The transitions between bands are smeared by 0.1 eV, and their lifetimes, which would smooth peaks and dips, are left out.", "A reflectance is a flat surface's at normal incidence, and the colour is that of its mirror reflection in daylight. They and ε are means over polarisations. The film is free-standing and has that mean ε, and the sunlight is AM1.5G. The sphere is far smaller than the wavelength, and a value for a range is a mean over photon energy.", "The lowest plasmon is taken as the first energy at which ε₁ rises through zero with an ε₂ under 2, or under 5 if that zero is sharp. The strongest peak of energy loss can lie far higher. Over 8 eV ε₁ often grazes zero, so the plasmon can be many eV wide, and another zero could have counted. Its energy hasn't been tested against measurement."], "structure": {"cell": {"a": 10.831, "b": 4.001, "c": 7.638, "beta": 106.48}, "sites": [["Hf", "2a", 0, 0, 0], ["Hf", "4i", 0.1248, 0, 0.4481], ["Zr", "4i", 0.393, 0, 0.2432], ["Sb", "4i", 0.323, 0, 0.809]], "relaxed_in": "r²SCAN", "starting_structure": "a calculated one from the Alexandria database"}, "values": {"unscreened_plasma_energy_of_free_electrons_eV": 2.75, "least_unscreened_plasma_energy_over_polarisations_eV": 2.47, "polarisation_of_plasmon_and_onset": "in the direction in which the crystal conducts best", "lowest_plasmon_eV": 17.67, "interband_onset_eV": null, "reflectance_percent": {"450 nm": 47, "550 nm": 48, "633 nm": 50, "650 nm": 50}, "permittivity_at_633_nm": {"ε1": 4.0, "ε2": 20}, "interband_ε2": {"0.5 eV": 62, "0.75 eV": 36, "1 eV": 27, "1.25 eV": 24, "1.5 eV": 23, "2 eV": 19, "3 eV": 13, "5 eV": 10}, "colour_CIELAB": {"L*": 75, "a*": 1, "b*": 2, "C*": 3}, "sunlight_absorbed_by_an_opaque_piece_percent": 47, "daylight_through_a_10_nm_film_percent": 26, "width_of_hyperbolic_range_eV": 0.0, "absorption_of_a_small_sphere_in_water_um2_per_um3": {"400 to 700 nm": 14, "700 to 1350 nm": 5.4}, "mean_interband_ε2_from_800_to_2500_nm": 31}, "ground_state": {"method": "r²SCAN", "program": "dft", "energy_above_hull_meV_per_atom": 95, "magnetic_order": "none"}, "notes_on_the_results": {"notes": ["The free electrons' plasma energy is 2.75 eV (3.1 at 32° from a, 2.6 along b and 2.5 at 48° from c). The plasmon is given for light polarised in the direction in which the crystal conducts best. That polarisation's ε₁ first rises through zero at 1.14 eV, but with an ε₂ of 23 that is too damped to count as a plasmon. The lowest zero that is sharp, or has little loss, is the plasmon at 17.67 eV.", "For light polarised in the direction in which the crystal conducts best, the ε₂ of the transitions between bands is already over 1 at 0.3 eV, the lowest energy that is looked at, so no onset is given. A clear window, in which it stays under 1 just above the plasmon, is looked for only where the plasmon lies under 5 eV.", "At 633 nm, depending on the polarisation, the reflectance runs from 47 to 54%, a contrast of 7 points.", "The absorption of a small sphere of it in water has no strong, clear peak between 0.5 and 5 eV, but rises to 49 μm² per μm³ by 5 eV. The sphere's plasmon needs ε₁ near −3.5 and a small ε₂.", "From 2.71 eV to 4.39 eV, ε₁ is negative for one polarisation and positive for another, and that is the widest of several such stretches. But to count as hyperbolic it has to be larger in size than ε₂ in both, and no such range is 0.05 eV wide. Within that stretch it comes nearest at 3.36 eV, where ε is −1.8 + 13i at 29° from a and 5.3 + 14i at 46° from c."]}, "run_times": {"this_property": ["r²SCAN single point with independent-particle optics (7 atoms, 450 k-points, 225-point k-mesh for the optics, 138 bands, k·p interpolation between the k-points): 4.0 min on 4 vCPUs (Intel Xeon)."]}}